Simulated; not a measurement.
{"formula": "HgGeSe", "space_group": "P3m1", "property": "lattice thermal conductivity", "of": {"temperature_K": 300}, "method": {"name": "the phonons' Boltzmann equation by relaxation times, with three-phonon and isotope scattering, and wave-like tunnelling between branches, on forces from r²SCAN+rVV10", "program": "The DFT code and phono3py 4.13, with our own scripts for the force constants", "known_error": "In our tests near 300 K, some in PBEsol, crystals that were too anharmonic for this method or had imaginary modes came out at 0.3 to 4 times the measured value."}, "notes": ["The crystal is taken as perfectly ordered, and any mixing of its elements on one kind of site, as in a solid solution, would usually lower the conductivity, and greatly if their masses differ widely.", "Wavevectors q are in the reciprocal axes of the conventional cell.", "The values leave out spin–orbit coupling.", "The remaining notes are on the crystal's structure and ground state.", "With spin–orbit coupling a gap in r²SCAN+rVV10 is usually too narrow, so it needn't be nearer the real one than the gap without."], "caution": "Some of these results are doubtful; see the notes after them.", "values": {"conductivity_W_per_m_K": null}, "structure": {"cell": {"a": 3.623, "c": 7.21}, "sites": [["Hg", "1a", 0, 0, 0], ["Ge", "1b", "1/3", "2/3", 0.3781], ["Se", "1c", "2/3", "1/3", 0.5767]], "relaxed_in": "r²SCAN+rVV10", "starting_structure": "a calculated one from the Alexandria database"}, "ground_state": {"method": "r²SCAN+rVV10", "program": "dft", "energy_above_hull_meV_per_atom": 97, "magnetic_order": "none"}, "notes_on_the_results": {"notes": ["The conductivity isn't settled, since the fitted force constants give imaginary phonons, among them one of 18i cm⁻¹ at q = (0, 1/3, 1/3) (in the Brillouin zone of P3m1), with 72% of its kinetic energy on Hg, 15% on Se and 13% on Ge, so the crystal may be unstable at 0 K in this method, though the error from the fit or the k-points can be as large in a soft mode.", "With the imaginary modes simply left out, phono3py gives 0.58 W/(m K) at 300 K, as a mean over directions, with principal values from 0.24 to 0.75. That is by relaxation times and tunnelling, and without four-phonon scattering. It may be far off, and counts as no value. In our test in DFT, five real crystals with modes of up to 110i cm⁻¹ came out at 0.3 to 1.9 times their measured conductivities.", "Its harmonic spectrum, by frozen waves, leaves it unsettled whether any mode is imaginary. The lowest came out at 18i cm⁻¹ at q = (0, 1/4, 1/4).", "The remaining notes are on the crystal's structure and ground state.", "Another structure of this formula, one from Alexandria in space group P2_1/m, lies 25 meV per atom below the crystal.", "In r²SCAN+rVV10, a gap as narrow as this crystal's is often half the real one, or less."]}, "run_times": {"this_property": ["Drawing of randomly displaced supercells: 1 s on 4 vCPUs (AMD EPYC).", "r²SCAN+rVV10 single point, 132 runs: from 9 s (21 atoms, 24 k-points) to 51 s (30 atoms, 72 k-points) on 16 vCPUs, summing to 41 min.", "phono3py, harmonic phonons, after a fit of force constants to given forces (3 atoms, 5,819 q-points): 12 s on 16 vCPUs (AMD EPYC).", "phono3py, phonon Boltzmann transport by relaxation times with three-phonon scattering, after a fit of force constants to given forces (3 atoms, 5,819 q-points): 7.2 min on 16 vCPUs (AMD EPYC).", "Together these used 13 vCPU-hours."]}}